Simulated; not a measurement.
{"formula": "La3Rh2In3Ge", "space_group": "P-62m", "property": "orbital make-up of the electronic states", "method": {"name": "r²SCAN, with Löwdin's projections of the states", "program": "our DFT code", "known_error": "In our tests on 61 crystals, our DFT code and VASP agreed within 0.05 eV on a centre and 1 point on a share nine times in ten, but another choice of orbitals often changes a share by 10 to 60% of itself, and typically moves a centre by 0.1 eV, or by 0.3 for an early metal's d and 0.7 for a metal's p."}, "notes": ["Our DFT code projects the states on free atoms' orbitals, made orthogonal by Löwdin's method, and our own script averages over energy, so counts and shares are approximate.", "A shell's centre is the mean energy of the middle 80% of its filled states, over all its element's atoms, and its marks are the means around their 10% and 90% points. Its count includes its share of the bonds, so a formally empty shell has one too.", "Energies are from the Fermi level, and states are counted down to −12 eV, or −17 for La 5d, In 5s, In 5p, Ge 4s and Ge 4p. A shell may have gaps between its marks, so its centre is a mean and needn't be a level. Weight in a distant band can pull a mark far out, and the centre too.", "Densities of states are of both spins, and are converged to about 5%, except beside narrow peaks and in dips. Those at the Fermi level are averaged over about 0.1 eV, so beside a steep edge they take in its tail.", "The rest of the states lies in shells that aren't named, such as most elements' outer s, or in no orbital, as between the atoms. Most metals' empty p shells aren't projected on, so their neighbours' counts and shares take in part of that weight.", "The d shell of La is wide enough to take in part of the neighbours' states, so its weight in the filled states and at the Fermi level can be too high.", "The f shell of La is empty in the free atom, so its count is mixed in from other states, and its weight in the filled states and at the Fermi level depends much on the projection.", "These states are calculated without spin–orbit coupling, which would split In 5p."], "values": {"filled_shells": {"La 5d": {"electrons_per_atom": 2.1, "centre_eV": -2.34, "lower_mark_eV": -5.7, "upper_mark_eV": -0.4}, "La 4f": {"electrons_per_atom": 0.2, "centre_eV": -1.56, "lower_mark_eV": -3.4, "upper_mark_eV": -0.2}, "Rh 4d": {"electrons_per_atom": 8.4, "centre_eV": -2.05, "lower_mark_eV": -2.8, "upper_mark_eV": -1.1}, "In 5s": {"electrons_per_atom": 1.2, "centre_eV": -5.5, "lower_mark_eV": -7.7, "upper_mark_eV": -1.8}, "In 5p": {"electrons_per_atom": 1.8, "centre_eV": -2.48, "lower_mark_eV": -7.0, "upper_mark_eV": -0.4}, "Ge 4s": {"electrons_per_atom": 1.3, "centre_eV": -8.65, "lower_mark_eV": -10.2, "upper_mark_eV": -4.1}, "Ge 4p": {"electrons_per_atom": 2.8, "centre_eV": -3.23, "lower_mark_eV": -6.5, "upper_mark_eV": -1.2}}, "states_at_the_fermi_level_per_eV_per_atom": 0.45, "mean_states_per_eV_per_atom_in_ranges_from_the_fermi_level": {"−1.5 to 0 eV": 0.61, "−0.3 to 0 eV": 0.57, "0 to 0.3 eV": 0.36, "0 to 1.5 eV": 0.64}, "shares_at_the_fermi_level_percent": {"La 5d": 36, "In 5p": 22, "Rh 4d": 19, "La 4f": 5, "In 5s": 5, "Ge 4p": 3, "Ge 4s": 1, "the rest": 9}, "states_at_the_fermi_level_per_eV_per_atom_of_its_element": {"La 5d": 0.49, "La 4f": 0.067, "Rh 4d": 0.39, "In 5s": 0.062, "In 5p": 0.3, "Ge 4s": 0.026, "Ge 4p": 0.1}}, "structure": {"cell": {"a": 7.771, "c": 4.16}, "sites": [["La", "3f", 0.41, 0, 0], ["Rh", "2d", "1/3", "2/3", 0.5], ["In", "3g", 0.7381, 0, 0.5], ["Ge", "1a", 0, 0, 0]], "relaxed_in": "r²SCAN", "starting_structure": "a calculated one from the Open Quantum Materials Database"}, "ground_state": {"method": "r²SCAN", "program": "our DFT code", "energy_above_hull_meV_per_atom": 107, "magnetic_order": "none"}, "notes_on_the_results": {"notes": ["Within 1.5 eV of the Fermi level the density of states, per eV and atom and averaged over about 0.1 eV, is highest (1.20) at the upper end of that range. Within 1.5 eV of the Fermi level it is lowest (0.32) at +0.20 eV."]}, "run_times": {"this_property": ["Our DFT code, r²SCAN single point with density of states (9 atoms, 324 k-points, 1,600-point k-mesh for the density of states): 60 s on 16 vCPUs (Intel Xeon)."]}}